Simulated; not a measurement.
{"formula": "Ba3MoO6", "space_group": "P2_1/c", "property": "electric field gradients and quadrupole couplings", "method": {"name": "r²SCAN", "program": "dft", "known_error": "In our tests on 74 crystals, 83 quadrupole couplings of various elements lay typically 10% from the measured ones, and within 25% four times in five, though small ones can be far off."}, "notes": ["The gradients are for atoms at rest. Vzz is the tensor's principal value of largest size. A coupling is the size of eQVzz/h, for the isotope's tabulated quadrupole moment Q (Stone, IAEA, INDC(NDS)-0833, 2021). A site's number counts its element's sites in the structure's order.", "The remaining notes are on the crystal's structure and ground state.", "The gap in r²SCAN is typically 20 to 30% too narrow, by our tests."], "caution": "Some of these results are doubtful; see the notes after them.", "structure": {"cell": {"a": 6.138, "b": 6.291, "c": 10.621, "beta": 124.56}, "sites": [["Ba", "2a", 0, 0, 0], ["Ba", "4e", 0.259, 0.0399, 0.7477], ["Mo", "2d", 0.5, 0, 0.5], ["O", "4e", 0.2007, 0.0384, 0.2911], ["O", "4e", 0.2896, 0.6749, 0.0413], ["O", "4e", 0.3901, 0.251, 0.0583]], "relaxed_in": "r²SCAN", "starting_structure": "a calculated one from the Alexandria database"}, "values": {"sites": {"Ba1": {"Vzz_1e21_V_per_m2": 5.2, "asymmetry": 0.54, "isotope": "137Ba", "quadrupole_coupling_size_MHz": 29.7, "highest_NQR_line_MHz": 15.5}, "Ba2": {"Vzz_1e21_V_per_m2": -8.09, "asymmetry": 0.36, "isotope": "137Ba", "quadrupole_coupling_size_MHz": 46.2, "highest_NQR_line_MHz": 23.6}, "Mo": {"Vzz_1e21_V_per_m2": 1.63, "asymmetry": 0.82, "isotope": "95Mo", "quadrupole_coupling_size_MHz": 0.865, "highest_NQR_line_MHz": 0.236}, "O1": {"Vzz_1e21_V_per_m2": -0.82, "asymmetry": 0.32, "Vzz_axis": "at 66° to its shortest bond (to Mo)", "isotope": "17O", "quadrupole_coupling_size_MHz": 0.505, "highest_NQR_line_MHz": 0.149}, "O2": {"Vzz_1e21_V_per_m2": 0.89, "asymmetry": 0.98, "isotope": "17O", "quadrupole_coupling_size_MHz": 0.549, "highest_NQR_line_MHz": 0.146}, "O3": {"Vzz_1e21_V_per_m2": -1.25, "asymmetry": 0.15, "Vzz_axis": "at 77° to its shortest bond (to Mo)", "isotope": "17O", "quadrupole_coupling_size_MHz": 0.773, "highest_NQR_line_MHz": 0.231}}}, "ground_state": {"method": "r²SCAN", "program": "dft", "energy_above_hull_meV_per_atom": 23, "magnetic_order": "none"}, "notes_on_the_results": {"notes": ["By Löwdin's projections, O1's p orbital along the axis of Vzz holds 1.65 electrons, and the two across it 1.63 each on average; O2's p orbital along the axis of Vzz holds 1.64 electrons, and the two across it 1.64 each on average; O3's p orbital along the axis of Vzz holds 1.66 electrons, and the two across it 1.63 each on average. These counts move charge from anions to cations, so they compare only between sites with like neighbours, and to about 0.03 electron. In our tests an imbalance of under 0.2 electron followed the gradient poorly.", "Where the asymmetry is near 1, Vzz's sign and axis say little."]}, "run_times": {"this_property": ["r²SCAN single point with electric field gradients (20 atoms, 120 k-points): 7 s on 16 vCPUs (AMD EPYC).", "r²SCAN single point (20 atoms, 120 k-points): 14 s on 16 vCPUs (AMD EPYC).", "Together these used 5.6 vCPU-minutes."]}}